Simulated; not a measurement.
{"formula": "NiPd", "space_group": "Pmma", "property": "magnetic moments under pressure", "method": {"name": "r²SCAN, from cells of slightly less and more volume with the shape and atoms relaxed, at 0 K", "program": "dft", "known_error": "In our tests of r²SCAN on three strongly magnetic metals, the net moment's fall with pressure was within 12% of the measured one in two of them, but three times too small in YFe₂, and in 29 crystals whose d ln m/d ln V was 1 or more, another meta-GGA found no magnetic order in half, and typically differed by a factor of two in the rest."}, "notes": ["The remaining notes are on the crystal's structure and ground state.", "r²SCAN can give a metal moments that are too large, or that the real one lacks, and can choose the wrong order."], "caution": "Some of these results are doubtful; see the notes after them.", "values": {"log_moment_slope_with_log_volume": null, "hydrostatic_bulk_modulus_GPa": null}, "structure": {"cell": {"a": 4.338, "b": 2.697, "c": 4.453}, "sites": [["Ni", "2e", 0.25, 0, 0.1833], ["Pd", "2f", 0.25, 0.5, 0.6928]], "relaxed_in": "r²SCAN", "starting_structure": "a calculated one from the Open Quantum Materials Database"}, "ground_state": {"method": "r²SCAN", "program": "dft", "energy_above_hull_meV_per_atom": 72, "magnetic_order": "ferromagnetic"}, "notes_on_the_results": {"notes": ["Under pressure the cell has a strain that costs next to nothing, so no slope is given.", "Its elastic constants didn't settle whether the structure is mechanically stable, and these results are for it with its symmetry kept.", "The remaining notes are on the crystal's structure and ground state.", "The search of magnetic orders also led to another form, with space group Pmma and 13.06 Å³ per atom, which is 12 meV per atom lower.", "Another structure of this formula, one from the Materials Project in space group R-3m, lies 22 meV per atom below the crystal."]}, "run_times": {"this_property": ["r²SCAN relaxation in a fixed cell, 4 runs (4 atoms, 3,960 k-points, spin-polarised): from 33 s (1 step) to 68 s (3 steps) on 16 vCPUs (Intel Xeon), summing to 3.4 min."]}}